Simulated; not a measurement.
{"film": "amorphous InGaZnO₄", "defect": "one H in an oxygen vacancy", "series": "Single H atoms in oxygen vacancies in amorphous InGaZnO₄, from site to site", "method": "Plane-wave PAW DFT in our DFT code, at the one k-point (¼, ¼, ¼) and at the film's own fixed lattice. r²SCAN found the structures, with the middle of a smooth cutoff at 330 eV in the searches and then at 540 eV. HSE06, DD-PBE0 and HISS are single points at those structures, at 510 eV. DD-PBE0 has 1/ε∞ = 0.276 of exact exchange, by the film's calculated ε∞, and HISS is a double range-separated hybrid. An even number of electrons was relaxed without spin, and then tested for a lower magnetic state in r²SCAN, but in the hybrids only at saddles with a narrow gap. \"HSE06, relaxed\" is no single point, but has each structure converged again in HSE06. At each charge DFT relaxed starting structures about the site, and for a full shell that stayed there a learned potential proposed more. The lowest form at the site was taken, which needn't be the lowest in the cell. Where hops were searched, it then settled, step by step, into any lower minimum that it reaches with its electrons kept, either over less than 0.2 eV or, if that minimum is no hop away, by a way no higher than its lowest hop. Values are for the settled form unless they say otherwise. Only forms with the H on metal were searched, and a hydroxyl beside trapped electrons may lie lower. Further electrons count as the defect's if a metal within 4.2 Å of the H has a good share of them, so their trap may be a new bond beside it. Some starts at −1 moved metals or an O by 1 to 3 Å to make room for one, and how fast such a form arises is unknown. The learned potential followed up only the first round of those starts, and only where that gave a new or lower form. A formation energy has the Fermi level at the conduction edge, counts O from ½O₂ and H from ½H₂ at rest, and has Kumagai and Oba's correction for a charge's images. A level (q/q′) is the Fermi level at which those charges tie. Levels are counted from the same method's conduction edge in the perfect cell, with its atoms at rest, so a negative one is in the gap and a positive one in the band. That edge is at Γ, from a 2×2×2 mesh. Electrons that spread over more than a quarter of the atoms are the band's, and give no value. Atoms' shares and charges, lengths and harmonic wavenumbers are r²SCAN's. A free energy adds the ideal gas and three modes for each atom that comes or goes, and no other change in the film's vibrations or edges. To see whether the glass itself had relaxed, each full shell's form was undone, with any missing O put back in the best of up to 25 holes. A form one hop away wasn't, and may include such a gain. It's the end of one of the lowest few hops, and others may end lower. In, Ga and Zn count as bonded to O within 2.65, 2.35 and 2.5 Å, and to H within 2.45, 2.2 and 2.25. A bond to O is broken or made if it passes that by 0.15 Å on both sides. Coordinates are in Å from the O, the vacant site, the H or the middle of two H.", "film's_making": "The film is modelled by 8 cubic, periodic and stoichiometric cells of 168 atoms, with no surface and no hydrogen of their own. A learned potential cooled each from a melt, at 10 K/ps from 1,900 to 700 K, at no pressure. r²SCAN relaxed the cells to zero pressure, though a cube keeps a shear stress of about 1 GPa, and aged them: it put a vacancy (neutral, and +2) or a proton at each O, or a hydride beside each metal atom, relaxed, undid that and relaxed again, and kept any form that was over 0.04 eV lower with no O–O or metal–metal bond. A wider search can still find lower ones. A sputtered or ALD film isn't made so, and its structure may differ.", "known_errors": "At 34 sites r²SCAN's search was repeated with twice the effort and another seed. Of their 60 forms, 49 kept their energy within 0.05 eV. Seven came out lower, by up to 0.4 eV (about 30% of r²SCAN's gap), and four higher, by up to 0.75. Forms in five compositions were relaxed again in cells eight times as large, in r²SCAN at the lower cutoff and with no new search. Some bare vacancies then gave their electrons to the band, and fell by 0.4 to 1.5 eV (30% of r²SCAN's gap or more), so the small cell can hold forms that a film wouldn't. They were all three neutral ones whose filled level lay within 0.3 eV of the conduction edge, three of 13 from there to 0.7, and seven of nine at +1 within 0.6, but none of 13 deeper forms. With electrons kept at the defect, 39 levels moved by 0.05 eV (root mean square; 4% of that gap), and 81 formation energies by 0.06, but 20 others, in which more than five atoms move over 0.5 Å, by 0.18 (15%). At the same structures, 16 r²SCAN levels differed in VASP by 0.04 eV, and 40 formation energies by 0.07 (root mean squares; 3 and 5% of the gap). From each method's conduction edge, 29 levels lay on average 0.57 eV higher in r²SCAN than in the RPA with G₀W₀'s edge, and 0.40 higher in HSE06 (19 and 14% of G₀W₀'s gap). DD-PBE0's and HISS's differed from the RPA's by 2 and 5% of it (root mean squares), though their gaps are 17% wider. Those tests were made before starts that rearrange the film were added at −1. With about twice the starts, that form's energy then stayed within 0.05 eV at 11 of 16 sites, fell at two, by up to 0.7 eV (about half of r²SCAN's gap), and rose at three, by up to 0.5. In cells eight times as large, 20 forms with two electrons trapped beside one H were relaxed again too. Five of the nine whose filled level lay over r²SCAN's conduction edge or within 0.3 eV of it gave them to the band, but none of 11 deeper ones. With their electrons kept, their levels moved by 0.05 eV (root mean square; 3% of r²SCAN's gap). ", "lab_check": "We found no measured thermodynamic level or formation energy of this defect in an amorphous film, so those and their trends with composition are unchecked. In crystalline ZnO, r²SCAN makes H on an O site a shallow donor, as is observed. Five of hydrogen's harmonic wavenumbers in crystalline ZnO and In₂O₃ were 5.3% from measured ones in r²SCAN (root mean square, with the stretches' anharmonicity taken out), which just misses our bar of 5%. This defect's two were 8% low and 5% high. HSE06's gap of amorphous InGaZnO₄ is 21% under measured ones, and DD-PBE0's and HISS's are 8 to 9% over.", "cell": {"atoms": "In24 Ga24 Zn24 O96", "side_Å": 12.93, "film's_density_g/cm³": 5.84}, "site": "cell 1, site 97 (InGa2Zn), an O that was chosen at random, apart from its cell's others, but its defect then led to a lower form of the cell, in which it needn't be a typical one", "that_O_in_the_perfect_film": {"its_metals_(and_how_many_O_each_has)": "Ga at 1.92 Å (4 O), Zn at 2.00 Å (4 O), Ga at 2.11 Å (6 O), In at 2.25 Å (6 O)", "Bader_charge_e": -1.32, "electron's_potential_energy_over_the_mean_at_O_eV": -0.17, "atoms_within_3.5_Å_xyz": "O 0.00 0.00 0.00; Ga 0.29 -1.33 1.36; Zn -0.84 1.66 0.73; Ga 1.83 -0.42 -0.96; In -1.31 -0.83 -1.62; O 1.70 -2.04 0.28; O 0.75 -1.44 -2.18; O 2.64 0.70 0.34; O -2.08 0.73 1.91; O -1.02 -2.68 -0.62; Ga 1.90 1.07 1.99; O 1.09 -0.39 2.76; O 0.91 2.52 1.46; O -3.22 -0.36 -0.80; O -1.32 0.79 -2.97; O -0.90 -2.34 2.26; O -1.86 2.92 -0.29; O 2.43 0.73 -2.39"}, "cell's_gap_eV": {"r²SCAN": 1.3, "HSE06": 2.42, "DD-PBE0": 3.36, "HISS": 3.31, "HSE06, relaxed": 2.46}, "calculated_static_permittivity_in_the_correction": 13.1, "charges": [{"charge": "+1", "starting_structures": "28", "hydrogen_is": "H on metal", "hydrogen": [{"nearest_O_Å": 2.631, "its_metals": "Ga at 1.79 Å (4 O), Zn at 1.88 Å (3 O)", "Bader_charge_e": -0.51}], "from_the_chosen_site_Å": 0.35, "film's_change": {"furthest_move": "O by 0.45 Å", "bonds_made": "1 Ga–O"}, "atoms_within_3.5_Å_xyz": "H 0.00 0.00 0.00; Ga 0.38 -1.46 0.97; Zn -0.73 1.64 0.54; In -1.22 -0.89 -2.00; O -0.70 -2.46 -0.61; O -1.95 0.67 1.65; O 1.23 -0.50 2.37; Ga 2.05 0.94 1.60; Ga 2.30 -0.62 -1.44; O 1.90 -2.05 -0.06; O 2.77 0.63 -0.10; O 1.05 2.42 1.14; O 0.87 -1.38 -2.43; O -3.05 -0.42 -1.07; O -0.69 -2.45 2.06; O -1.69 2.83 -0.59; Ga -3.38 -0.17 0.80", "H's_wavenumbers_cm⁻¹": [1171, 890, 782], "formation_energy_eV": {"r²SCAN": 3.4, "HSE06": 3.45, "DD-PBE0": 3.88, "HISS": 4.08, "HSE06, relaxed": 3.47}, "of_which_the_images'_correction_in_r²SCAN_eV": 0.1, "to_add_for_a_free_energy_eV": {"for its H, against 0.05 bar of H₂": {"100 °C": 0.29, "250 °C": 0.41}, "note": "Those two gases can't be in equilibrium together. In H₂, water sets a far lower potential for O, which wasn't calculated."}}, {"charge": "0", "starting_structures": "10, of which 7 gave electrons to the conduction band", "hydrogen_is": "H on metal", "hydrogen": [{"nearest_O_Å": 2.766, "its_metals": "Zn at 1.68 Å (3 O), In at 1.95 Å (5 O)", "Bader_charge_e": -0.47}], "trapped_electrons": {"of_the_highest_filled_level": "Ga with 3 O has 29% (and gains 0.51 e), Ga with 3 O has 11% (and gains 0.24 e)", "closest_of_those_metals": "Ga–Ga at 2.74 Å, against 2.96 in the perfect film"}, "from_the_chosen_site_Å": 0.56, "film's_change": {"furthest_move": "O by 1.45 Å", "move_over_0.5_Å": "3 O, 2 Ga, 2 Zn and 1 In", "bonds_broken": "1 In–O, 2 Ga–O and 1 Zn–O", "bonds_made": "3 In–O and 2 Zn–O"}, "trapped_electrons'_Kohn–Sham_level_eV": {"r²SCAN": -0.7, "HSE06": -1.38, "DD-PBE0": -2.28, "HISS": -2.1, "HSE06, relaxed": -1.33}, "formation_energy_eV": {"r²SCAN": 4.86, "HSE06": 4.84, "DD-PBE0": 4.87, "HISS": 5.16, "HSE06, relaxed": 4.83}}, {"charge": "−1", "starting_structures": "107, of which 65 gave electrons to the conduction band, 12 trapped their charge elsewhere in the film and 5 went to another place or bonding", "hydrogen_is": "H on metal", "hydrogen": [{"nearest_O_Å": 2.774, "its_metals": "Zn at 1.68 Å (3 O), In at 1.92 Å (5 O)", "Bader_charge_e": -0.47}], "trapped_electrons": {"of_the_highest_filled_level": "Ga with 3 O has 22% (and gains 0.72 e), Ga with 3 O has 16% (and gains 0.49 e)", "closest_of_those_metals": "Ga–Ga at 2.40 Å, against 2.96 in the perfect film"}, "from_the_chosen_site_Å": 0.67, "film's_change": {"furthest_move": "O by 1.67 Å", "move_over_0.5_Å": "3 O, 2 Ga, 2 Zn and 1 In", "bonds_broken": "1 In–O, 2 Ga–O and 1 Zn–O", "bonds_made": "3 In–O and 2 Zn–O"}, "atoms_within_3.5_Å_xyz": "H 0.00 0.00 0.00; Zn -0.51 1.24 1.01; In -0.93 -1.11 -1.25; O 1.16 -1.79 -1.77; O -1.75 0.42 2.25; O -1.02 0.35 -2.74; Ga 2.10 0.42 2.03; Ga 2.63 -0.99 -0.94; O 1.28 2.08 1.70; O -1.50 2.57 0.05; O -2.88 -0.69 -0.49; O 3.03 0.31 0.33; O -0.76 -3.05 -0.41; Ga 1.40 -1.85 2.41; O 1.39 2.86 -1.07; O 2.19 -2.55 0.72; Ga -3.15 -0.45 1.41", "H's_wavenumbers_cm⁻¹": [1559, 908, 552], "trapped_electrons'_Kohn–Sham_level_eV": {"r²SCAN": -0.48, "HSE06": -1.17, "DD-PBE0": -2.04, "HISS": -1.8, "HSE06, relaxed": -1.19}, "formation_energy_eV": {"r²SCAN": 4.68, "HSE06": 4.39, "DD-PBE0": 4.02, "HISS": 4.32, "HSE06, relaxed": 4.35}, "of_which_the_images'_correction_in_r²SCAN_eV": 0.07, "to_add_for_a_free_energy_eV": {"note": "Those two gases can't be in equilibrium together. In H₂, water sets a far lower potential for O, which wasn't calculated."}}], "level_(+1/−1)_from_the_conduction_edge_eV": {"r²SCAN": 0.64, "HSE06": 0.47, "DD-PBE0": 0.07, "HISS": 0.12, "HSE06, relaxed": 0.44}, "stable_charge_at_the_conduction_edge,_before_any_hop": {"r²SCAN": "+1", "HSE06": "+1", "DD-PBE0": "+1", "HISS": "+1", "HSE06, relaxed": "+1"}, "those_methods_agree_on_it": true, "formation_energy_of_this_site's_vacancy_with_no_H,_before_any_settling_elsewhere,_by_charge_eV": {"+2": {"r²SCAN": 3.6, "HSE06": 3.84, "DD-PBE0": 4.69, "HISS": 4.94, "HSE06, relaxed": 3.87}, "0": {"r²SCAN": 4.4, "HSE06": 4.2, "DD-PBE0": 4.28, "HISS": 4.66, "HSE06, relaxed": 4.18}}, "energy_of_filling_it_from_H₂,_for_each_H,_with_electrons_at_the_conduction_edge_eV": {"from charge 0 to +1": {"r²SCAN": -1.0, "HSE06": -0.75, "DD-PBE0": -0.4, "HISS": -0.58, "HSE06, relaxed": -0.71}, "from charge +2 to +1": {"r²SCAN": -0.2, "HSE06": -0.39, "DD-PBE0": -0.81, "HISS": -0.85, "HSE06, relaxed": -0.4}}, "notes": ["Adding this defect and undoing it lowered the cell by 0.18 eV in r²SCAN, so the search began again from the lower cell, in which the chosen O may have moved, and all values are counted from that.", "At charge −1, a start whose charge was trapped further off, and so doesn't count as this defect's, lay 0.2 eV lower in the search."], "note_on_the_runs": "A run of rough relaxations has up to four, with the time of all and the steps of the longest.", "run_times": ["rough r²SCAN relaxations of a search, in our DFT code, 95 runs (168 atoms): 51 to 2,719 s each on 4 vCPUs (AMD EPYC, AMD EPYC 9755, Intel Xeon).", "relaxations with a learned potential, and not DFT, 4 runs (168 atoms): 5 to 9 s each on one shared H100.", "rough r²SCAN relaxations of a search, in our DFT code, 26 runs (168 atoms): 48 to 624 s each on 8 vCPUs (AMD EPYC).", "r²SCAN relaxation and single point, in our DFT code, 6 runs (168 atoms): 201 to 550 s each on 8 vCPUs (AMD EPYC, AMD EPYC 9755, Intel Xeon).", "single points in HSE06, DD-PBE0, HISS, with the search for lower states, in our DFT code, 3 runs (168 atoms): 40 to 104 s each on one H100.", "HSE06 relaxation and single point, in our DFT code, 3 runs (168 atoms): 25 to 48 s each on one H100.", "single points in HSE06, DD-PBE0, HISS, with the search for lower states, in our DFT code, 2 runs (168 atoms): 45 s each on one H200.", "HSE06 relaxation and single point, in our DFT code, 2 runs (168 atoms): 21 to 32 s each on one H200.", "r²SCAN force constants by finite differences, in our DFT code, 3 runs (168 atoms): 208 to 308 s each on 8 vCPUs (AMD EPYC, AMD EPYC 9755).", "the molecule O₂ in each method, in our DFT code (2 atoms): 231 s on 8 vCPUs (AMD EPYC).", "the molecule H₂ in each method, in our DFT code (2 atoms): 114 s on 8 vCPUs (AMD EPYC).", "single points in r²SCAN, HSE06, DD-PBE0, HISS, with the search for lower states, in our DFT code (168 atoms): 130 s on one H200.", "single points in HSE06, with the search for lower states, in our DFT code (168 atoms): 39 s on one H200."]}